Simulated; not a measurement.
{"formula": "Li2Fe(CO3)(PO4)", "space_group": "P-1", "property": "electric field gradients and quadrupole couplings", "method": {"name": "r²SCAN+U (U = 2.5 eV on Fe)", "program": "dft", "known_error": "In our tests on 74 crystals, none a known magnet or with a U, 83 quadrupole couplings lay typically 10% from the measured ones, but small ones can be far off, and in four salts with nearly degenerate d orbitals Fe's Mössbauer splittings were mostly 1.6 to 3 times too large."}, "notes": ["The gradients are for atoms at rest. Vzz is the tensor's principal value of largest size. A coupling is the size of eQVzz/h, for the isotope's tabulated quadrupole moment Q (Stone, IAEA, INDC(NDS)-0833, 2021). A site's number counts its element's sites in the structure's order.", "The gradients are those of the magnetic state, whose order, uneven filling of the orbitals or slight distortion can give a site a gradient or an asymmetry that the structure's symmetry forbids. Where it makes a site's atoms differ, the largest is given. An NQR line leaves out the hyperfine field of that order, which would split it.", "The remaining notes are on the crystal's structure and ground state.", "In our tests on oxides, the gap in r²SCAN with a U missed measured ones by 0.5 eV on average, and was about as often too wide as too narrow.", "r²SCAN+U can choose the wrong magnetic order, or give one to a crystal that really has none."], "caution": "Some of these results are doubtful; see the notes after them.", "structure": {"cell": {"a": 4.968, "b": 6.26, "c": 8.419, "alpha": 95.87, "beta": 92.4, "gamma": 94.46}, "sites": [["Li", "2i", 0.1597, 0.0276, 0.2086], ["Li", "2i", 0.2525, 0.5364, 0.2287], ["Fe", "2i", 0.3084, 0.7507, 0.6481], ["C", "2i", 0.2487, 0.7486, 0.9395], ["P", "2i", 0.2074, 0.2416, 0.5795], ["O", "2i", 0.0466, 0.7108, 0.8304], ["O", "2i", 0.0873, 0.6984, 0.4439], ["O", "2i", 0.2093, 0.7531, 0.0858], ["O", "2i", 0.2085, 0.0556, 0.6837], ["O", "2i", 0.3214, 0.174, 0.415], ["O", "2i", 0.3823, 0.4398, 0.6585], ["O", "2i", 0.4811, 0.7827, 0.8808]], "relaxed_in": "r²SCAN+U (U = 2.5 eV on Fe)", "starting_structure": "a calculated one from the Materials Project"}, "values": {"sites": {"Li1": {"Vzz_1e21_V_per_m2": -0.13, "asymmetry": 0.4, "Vzz_axis": "towards a neighbouring O", "isotope": "7Li", "quadrupole_coupling_size_MHz": 0.126, "highest_NQR_line_MHz": 0.065}, "Li2": {"Vzz_1e21_V_per_m2": -0.121, "asymmetry": 0.98, "isotope": "7Li", "quadrupole_coupling_size_MHz": 0.117, "highest_NQR_line_MHz": 0.067}, "Fe": {"Vzz_1e21_V_per_m2": -1.44, "asymmetry": 0.74}, "C": {"Vzz_1e21_V_per_m2": 3.05, "asymmetry": 0.35}, "P": {"Vzz_1e21_V_per_m2": -1.43, "asymmetry": 0.47}, "O1": {"Vzz_1e21_V_per_m2": 11.5, "asymmetry": 0.24, "isotope": "17O", "quadrupole_coupling_size_MHz": 7.12, "highest_NQR_line_MHz": 2.11}, "O2": {"Vzz_1e21_V_per_m2": 8.98, "asymmetry": 0.62, "isotope": "17O", "quadrupole_coupling_size_MHz": 5.56, "highest_NQR_line_MHz": 1.57}, "O3": {"Vzz_1e21_V_per_m2": -13.2, "asymmetry": 0.79, "isotope": "17O", "quadrupole_coupling_size_MHz": 8.16, "highest_NQR_line_MHz": 2.23}, "O4": {"Vzz_1e21_V_per_m2": 9.3, "asymmetry": 0.25, "isotope": "17O", "quadrupole_coupling_size_MHz": 5.76, "highest_NQR_line_MHz": 1.71}, "O5": {"Vzz_1e21_V_per_m2": 9.12, "asymmetry": 0.39, "isotope": "17O", "quadrupole_coupling_size_MHz": 5.64, "highest_NQR_line_MHz": 1.65}, "O6": {"Vzz_1e21_V_per_m2": 8.98, "asymmetry": 0.48, "isotope": "17O", "quadrupole_coupling_size_MHz": 5.56, "highest_NQR_line_MHz": 1.6}, "O7": {"Vzz_1e21_V_per_m2": 10.8, "asymmetry": 0.49, "isotope": "17O", "quadrupole_coupling_size_MHz": 6.7, "highest_NQR_line_MHz": 1.93}}}, "ground_state": {"method": "r²SCAN+U", "program": "dft", "energy_above_hull_meV_per_atom": 15, "magnetic_order": "antiferromagnetic"}, "notes_on_the_results": {"notes": ["Where the asymmetry is near 1, Vzz's sign and axis say little."]}, "run_times": {"this_property": ["r²SCAN+U single point with electric field gradients (48 atoms, 84 k-points, spin-polarised): 1.7 min on 16 vCPUs (Intel Xeon)."]}}